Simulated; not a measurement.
{"formula": "Y4Zr3O12", "space_group": "P-1", "property": "point defect", "of": {"defect": "N on O's site", "site": ["O", "2i", 0.1716, 0.4303, 0.5746]}, "method": {"name": "r²SCAN supercell at one k-point, searched from several starting structures in PBEsol, relaxed in VASP, given its energies by single points in our DFT code, corrected for its size, and set against HSE06's band edges", "program": "VASP 6.6.1 for the supercells' structures, with our DFT code for their energies, our DFT code for the band edges and the permittivity, and pydefect 0.10.1 for the correction", "known_error": "Twenty-four acceptors' levels were 0.26 eV from measured ones on average, and mostly too deep; formation energies were 0.5 eV off for Schottky and Frenkel pairs, nearly all in halides, and a like calculation of neutral oxygen vacancies was 0.8 eV off. All those tests but the oxygen vacancies' had VASP's energies for the supercells, and not our DFT code's. The cells weren't relaxed again in our DFT code, which would usually change the energies only slightly. A capture's relaxation and emission peak are more sensitive to that."}, "notes": ["The remaining notes are on the crystal's structure and ground state.", "The gap in r²SCAN is typically 20 to 30% too narrow, by our tests."], "caution": "Some of these results are doubtful; see the notes after them.", "structure": {"cell": {"a": 6.318, "b": 6.37, "c": 6.552, "alpha": 99.88, "beta": 98.48, "gamma": 99.61}, "sites": [["Y", "2i", 0.3027, 0.1345, 0.6097], ["Y", "2i", 0.3871, 0.6996, 0.8659], ["Zr", "1a", 0, 0, 0], ["Zr", "2i", 0.1518, 0.6025, 0.3301], ["O", "2i", 0.0224, 0.6788, 0.8823], ["O", "2i", 0.0787, 0.9126, 0.3046], ["O", "2i", 0.1716, 0.4303, 0.5746], ["O", "2i", 0.3138, 0.0662, 0.9406], ["O", "2i", 0.4114, 0.8115, 0.5657], ["O", "2i", 0.4137, 0.5837, 0.1795]], "relaxed_in": "r²SCAN", "starting_structure": "a calculated one from the Materials Project"}, "values": {"host_band_gap_eV": 5.83, "stable_charges": null, "transition_levels": [{"charges": "+3/+2", "above_valence_band_eV": null, "below_conduction_band_eV": null}, {"charges": "+2/+1", "above_valence_band_eV": null, "below_conduction_band_eV": null}, {"charges": "+1/-1", "above_valence_band_eV": null, "below_conduction_band_eV": null}], "formation_energy_with_fermi_level_at_valence_band_top_eV": {"+3": null, "+2": null, "+1": null, "0": 2.42, "-1": 4.46}, "formation_energy_with_fermi_level_in_mid_gap_eV": 1.54, "growth_for_these_energies": {"favours_the_defect": "most", "chemical_potentials_from_elements_at_0_K_eV": {"N": -1.03, "O": -4.23}, "in_equilibrium_with": ["N₂ gas at 1000 K and 1 bar", "solid Y₂O₃ from the Materials Project", "solid YZrO₂N from our own calculations"]}, "unpaired_electrons": {"+3": null, "+2": null, "+1": 0, "-1": 0}, "capture_of_a_carrier": {"charge_before": 0, "captures": "electron", "zero_phonon_line_eV": 3.79, "relaxation_energy_eV": 1.3, "mean_phonon_energy_meV": 54, "huang_rhys_factor": null, "classical_barrier_to_nonradiative_capture_eV": null, "emission_peak_if_radiative_eV": 2.49, "emission_width_at_300_K_eV": 0.71}}, "ground_state": {"method": "r²SCAN", "program": "our DFT code", "energy_above_hull_meV_per_atom": 0, "magnetic_order": "none"}, "notes_on_the_results": {"notes": ["Charges from +3 to −1 were calculated, in a supercell of 76 atoms whose images lie 9.7 Å apart. There, at one mean-value k-point, away from Γ, VASP relaxed 19 defect structures with PBEsol, and then, with r²SCAN, the best at each charge that the defect held. A relaxation stops, often at its first step in the second functional, once it is predicted to gain under 4 meV more in the first or 8 meV in the second, and that gain is counted. One that runs out of steps may have up to 50 meV left. The size correction (after Kumagai and Oba) uses a static permittivity of 17 to 22 by axis. Of three sites it is on the one that is lowest at a charge of −1, by 0.20 and 0.31 eV in PBEsol. Its other charges were started only there, and on another site its levels may differ. Of the six sites that O has, only three were calculated.", "Aligned by the mean electrostatic potential, HSE06's valence-band top lies 0.75 eV below r²SCAN's, and its conduction-band bottom 0.37 eV above r²SCAN's, whose gap is 4.70 eV with the supercell's settings. Unless it is said below, a deep level stays put while those edges move, so its depth changes by that edge's shift.", "The formation energies and levels are from single points in our DFT code with r²SCAN, at the same k-point, on the structures that VASP relaxed: the perfect cell's and the defect's at charges of +3, +2, +1, 0 and −1. The elements' energies are our DFT code's too, as the chemical potentials are. The structures, the spins, the orbitals that decide which states count and the relaxation that follows a capture are VASP's. So are r²SCAN's own gap and band edges above, and the energy by which the perfect crystal traps a carrier, which therefore compares only roughly with the energies here.", "At a charge of −1, it has 2 Zr at 2.04 to 2.12 Å and 2 Y at 2.20 to 2.35 Å, where O had 2 Zr at 2.09 to 2.21 Å and 2 Y at 2.21 to 2.40 Å. At a charge of +2, with one unpaired electron and 66% of the atoms' spin on one N, it has 1 O at 1.39 Å, 1 Zr at 2.26 Å and 1 Y at 2.44 Å, where O had 2 Zr at 2.09 to 2.21 Å and 2 Y at 2.21 to 2.40 Å (of which 1 Y is now 2.52 Å away and 1 Zr is now 2.87 Å away), and lies 0.7 Å off the site. At a charge of +3, it has 2 O at 1.45 to 1.49 Å and 2 Zr at 2.12 to 2.40 Å, where O had 2 Zr at 2.09 to 2.21 Å and 2 Y at 2.21 to 2.40 Å (of which 2 Y are now 2.99 to 3.58 Å away), and lies 1.2 Å off the site.", "At a charge of 0 the defect can capture an electron from the conduction-band bottom, which frees 3.79 eV. The atoms then move, by 2.6 amu^½ Å in mass-weighted distance, and give 1.30 eV to phonons, so the emission peaks at 2.49 eV. Of that relaxation, 0.35 eV is the correction for the cell's size, mostly for the ions' polarisation beyond it. The motion and its forces are only those within the cell. By the forces that set off that motion, the phonons' mean energy is 54 meV. That makes the band 0.62 eV wide at half its height in the cold, and 0.71 eV at 300 K. The classical barrier to capture and the Huang–Rhys factor are too sensitive to the small forces that were left on the initial structure to be given. Any error in HSE06's gap passes into these energies. This capture is at the level (0/−1), 2.03 eV above the valence-band top and 3.79 eV below the conduction-band bottom. That isn't among the levels above, since the state at a charge of 0 misses being stable by 0.10 eV where it comes nearest. In that state, with one unpaired electron and 66% of the atoms' spin on one N, it has 2 Zr at 2.12 to 2.27 Å, 2 Y at 2.27 to 2.48 Å and 1 O at 2.54 Å, where O had 2 Zr at 2.09 to 2.21 Å, 2 Y at 2.21 to 2.40 Å and 1 O at 2.65 Å. Stiff modes rule the phonons' mean energy, so a Huang–Rhys factor made from it would be a lower bound. The electron is taken from its band's edge, though by this method it first traps itself in this crystal, by 0.49 eV, which would lower the zero-phonon line by as much. In our tests in GaN, this method's emission peaks were 0.15 to 0.9 eV too low.", "The closed shell at a charge of +1 came out unstable beside a stable open one, from whose structure it wasn't started. So a lower form or spin of it may have been missed, and its energy and levels aren't settled.", "These numbers aren't settled, and are only for information. With the Fermi level at the valence-band top, the formation energy came out at 0.41 eV at a charge of +1.", "N₂ and O₂ are taken as no richer than at 1000 K and 1 bar, and all else is at 0 K. With the Fermi level near enough to the valence-band top, or less than 1.37 eV below the conduction-band bottom, its energy is below zero, so it would form until it had pushed the Fermi level back.", "Its structure at a charge of +1 isn't described here, and may differ by bonds that are broken or made. No charge more positive than +3 was calculated, though it may reach one, so a level may be missing, and the formation energy too high. Only the nearest neighbours are listed, so longer bonds may be left out. HSE06 often makes so wide a gap too narrow, by a few tenths of an eV or, in the widest, by over 2 eV, so levels may lie further from one edge or both than is given, and one just inside the true gap may be missed. The edges' error also passes into the formation energies of charged states, and of those with a shallow or localised carrier.", "With two or more holes, this defect may have a lower structure than the search found, since the atoms around it can then bond or move in more ways than were tried. So the values that this is likeliest to change aren't given, and the others are for the structures that were found."]}, "run_times": {"this_property": ["Our DFT code, r²SCAN single point, 7 runs: from 14 s (19 atoms, 48 k-points) to 54 s (76 atoms, 1 k-point, spin-polarised) on 4 vCPUs (Intel Xeon), summing to 3.7 min.", "Our DFT code, HSE06 single point with band energies (19 atoms, 3×3×3 k-mesh, bands at 8 k-points): 1.9 min on 16 vCPUs (Intel Xeon).", "Our DFT code, r²SCAN single point with band energies (19 atoms, 100 k-points, bands at 4 k-points): 33 s on 4 vCPUs (Intel Xeon Platinum 8488C).", "Our DFT code, r²SCAN DFPT Γ-point phonons, permittivity and Born charges with their ground state (19 atoms, 48 k-points, further k-points of its own for the field's response): 32 s on 16 vCPUs (AMD EPYC).", "pydefect, finite-size charge corrections, 23 runs: 2 to 3 s each on 4 vCPUs (AMD EPYC), summing to 51 s.", "Its runs, timed or not, include those on the perfect crystal, and any on an element, but not those behind its hull of competing phases."]}}